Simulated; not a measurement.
{"formula": "LiTbSe2", "space_group": "R-3m", "property": "point defect", "of": {"defect": "interstitial Tb"}, "method": {"name": "r²SCAN supercell at one k-point, searched from several starting structures in PBEsol, corrected for its size, and set against HSE06's band edges, with the 4f electrons of Tb held in the core, as many as Tb³⁺ has", "program": "VASP 6.6.1, with our DFT code for the band edges and the permittivity, and pydefect 0.10.1 for the correction", "known_error": "This sort of defect wasn't checked systematically, but donors' levels deeper than 0.1 eV were 0.4 eV from measured ones on average, and anion vacancies' 0.6 eV; any level at which the 4f shell of Tb gains or loses an electron is missing, and so is any charge that needs one; formation energies were 0.5 eV off for Schottky and Frenkel pairs, nearly all in halides, and a like calculation of neutral oxygen vacancies was 0.8 eV off."}, "notes": ["Charges from +3 to +1 were calculated, in a supercell of 48 atoms whose images lie 10.7 Å apart. There, at one mean-value k-point, away from Γ, VASP relaxed eight defect structures with PBEsol, and then, with r²SCAN, the best at each charge that the defect held. A relaxation stops, often at its first step in the second functional, once it is predicted to gain under 4 meV more in the first or 8 meV in the second, and that gain is counted. One that runs out of steps may have up to 50 meV left. The size correction (after Kumagai and Oba) uses a static permittivity of 17 to 21 by axis.", "Aligned by the mean electrostatic potential, HSE06's valence-band top lies 0.28 eV below r²SCAN's, and its conduction-band bottom 0.09 eV above r²SCAN's, whose gap is 1.94 eV with the supercell's settings. The 4f electrons of Tb are held in the core, so any band edge, level or trapping that they would bring is left out. Unless it is said below, a deep level stays put while those edges move, so its depth changes by that edge's shift.", "The remaining notes are on the crystal's structure and ground state.", "Tb is calculated as trivalent, with its 4f electrons held in the core, so their moment and levels are left out. Its PAW file is pslibrary's, regenerated with an added f projector that was set by agreement with VASP.", "The gap in r²SCAN is typically 20 to 30% too narrow, by our tests."], "caution": "Some of these results are doubtful; see the notes after them.", "values": {"host_band_gap_eV": 2.31, "stable_charges": [3, 2, 1, 0], "further_charges_may_be_stable": true, "transition_levels": [{"charges": "+3/+2", "above_valence_band_eV": 2.17, "below_conduction_band_eV": 0.14, "kind": "shallow donor"}, {"charges": "+2/+1", "above_valence_band_eV": 2.24, "below_conduction_band_eV": 0.06, "kind": "shallow donor"}, {"charges": "+1/0", "above_valence_band_eV": 2.29, "below_conduction_band_eV": 0.02, "kind": "shallow donor"}], "formation_energy_with_fermi_level_at_valence_band_top_eV": {"+3": -3.69, "+2": -1.52, "+1": 0.72, "0": 3.01}, "formation_energy_with_fermi_level_in_mid_gap_eV": -0.23, "growth_for_these_energies": {"favours_the_defect": "most", "chemical_potentials_from_elements_at_0_K_eV": {"Tb": -1.18}, "in_equilibrium_with": ["solid Li₂Se from the Materials Project", "solid Li₃Tb₅Se₈ from Alexandria"]}, "opposite_growth": {"chemical_potentials_from_elements_at_0_K_eV": {"Tb": -5.7}, "in_equilibrium_with": ["elemental Se", "solid Li₂Se from the Materials Project"], "adds_to_formation_energy_eV": 4.52}}, "structure": {"cell": {"a": 4.074, "c": 19.484}, "sites": [["Li", "3a", 0, 0, 0], ["Tb", "3b", 0, 0, 0.5], ["Se", "6c", 0, 0, 0.2507]], "relaxed_in": "r²SCAN", "starting_structure": "a calculated one from the Materials Project"}, "ground_state": {"method": "r²SCAN", "program": "our DFT code", "energy_above_hull_meV_per_atom": 0, "magnetic_order_without_4f_moments": "none"}, "notes_on_the_results": {"notes": ["The level (+3/+2) is shallow: no deeper state of its electron was found by a search that began in PBEsol, and a hydrogen-like model with a calculated band mass of 0.43 free-electron masses binds it by roughly 0.14 eV. The level (+2/+1) is shallow: no deeper state of its electron was found by a search that began in PBEsol, and a hydrogen-like model with a calculated band mass of 0.43 free-electron masses binds it by roughly 0.062 eV. The level (+1/0) is shallow: no supercell had that charge, and a hydrogen-like model with a calculated band mass of 0.43 free-electron masses binds it by roughly 0.016 eV.", "At a charge of +3, it has 1 Li at 2.74 Å and 6 Se at 2.77 to 2.95 Å, and one Li atom has moved 2.5 Å away from it.", "From its element at 0 K, whatever else that would form, it costs 1.18 eV less.", "No run was made at a charge of 0, so a deeper state there isn't ruled out. No run was made at a negative charge, since the search stops where PBEsol shows no level of the defect's own for more electrons, so such a state isn't ruled out.", "With the Fermi level less than 1.23 eV above the valence-band top its energy is below zero, so it would form until it had pushed the Fermi level back.", "Only its likeliest places were calculated, so a lower one may have been missed. At a charge of +3 it has pushed one Li so far that it may have taken that atom's site, and left that atom as the interstitial. The two may then cost less apart. Only the nearest neighbours are listed, so longer bonds may be left out.", "The remaining notes are on the crystal's structure and ground state.", "Learned potentials relaxed some other structures of this formula and put them higher, and DFT didn't calculate them, so one may still be lower."]}, "run_times": {"this_property": ["Our DFT code, r²SCAN single point (4 atoms, 108 k-points): 7 s on 4 vCPUs (AMD EPYC).", "Our DFT code, HSE06 single point with band energies (4 atoms, 108 k-points, bands at 1 k-point): 25 s on 16 vCPUs (AMD EPYC).", "Our DFT code, r²SCAN single point with band energies (4 atoms, 196 k-points, bands at 4 k-points): 8 s on 4 vCPUs (AMD EPYC).", "Our DFT code, r²SCAN DFPT Γ-point phonons, permittivity and Born charges with their ground state (4 atoms, 108 k-points, 864-point k-mesh for the field's response in a reduced basis, 1,176-point k-mesh for the sum of the electric susceptibility): 3.1 min on 4 vCPUs (Intel Xeon 6975P-C).", "Our DFT code, r²SCAN DFPT Γ-point phonons with their ground state (4 atoms, 392 k-points): 1.7 min on 4 vCPUs (Intel Xeon 6975P-C).", "pydefect, finite-size charge corrections, 11 runs: 2 to 3 s each on 4 vCPUs (Intel Xeon), summing to 23 s.", "Its runs, timed or not, include those on the perfect crystal, and any on an element, but not those behind its hull of competing phases."]}}